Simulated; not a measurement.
{"formula": "Sr3Ag2O5", "space_group": "Immm", "property": "band gap", "method": {"name": "HSE06, without phonons or spin–orbit coupling", "program": "dft", "known_error": "In our tests HSE06 closed several narrow gaps, of up to 0.3 eV, and an optical one of 0.75 eV. A zero can also be false where the real crystal has a lower symmetry."}, "notes": ["The calculation keeps the crystal's symmetry, so it could miss a gap that needs orbitals or charges to order, or atoms to pair."], "caution": "The crystal's structure or ground state is in some doubt; see the notes after the results.", "values": {"band_gap_eV": 0.0}, "structure": {"cell": {"a": 3.426, "b": 4.174, "c": 21.426}, "sites": [["Ag", "4i", 0, 0, 0.4015], ["Sr", "2a", 0, 0, 0], ["Sr", "4i", 0, 0, 0.188], ["O", "2c", 0.5, 0.5, 0], ["O", "4i", 0, 0, 0.3023], ["O", "4j", 0.5, 0, 0.0968]], "relaxed_in": "r²SCAN", "starting_structure": "a calculated one, made by putting other elements into a structure from the Materials Project or the Crystallography Open Database and relaxing it with the learned potential PET-OMat"}, "ground_state": {"method": "r²SCAN", "program": "dft", "energy_above_hull_meV_per_atom": 5, "band_gap_eV": 0.0, "magnetic_order": "none"}, "notes_on_the_results": {"notes": ["The remaining notes are on the crystal's structure and ground state.", "By the formula's charges, there are holes on its Ag or its anions, which r²SCAN may spread too far. So the real crystal may have moments or a gap, as most other salts with such holes do in our calculations."]}, "run_times": {"this_property": ["HSE06 single point with band energies (10 atoms, 144 k-points, bands at 6 k-points): 73 min on 16 vCPUs (AMD EPYC).", "HSE06 single point (10 atoms, 144 k-points): 46 min on 16 vCPUs (AMD EPYC).", "Together these used 32 vCPU-hours."]}}